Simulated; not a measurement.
{"formula": "ScMo3", "space_group": "Immm", "property": "Bader charges", "method": {"name": "r²SCAN, with Bader's analysis of the density", "program": "our DFT code", "known_error": "In our tests on over 100 crystals, our DFT code's and VASP's mean charges of an element differed by 0.01 e in the median, and by about 0.3 e at most, in perchlorates, where our DFT code's match a calculation with all the electrons."}, "notes": ["Sites are numbered by element in the order of the structure's list, and are given only where an element's atoms differ by 0.05 e or more.", "A Bader charge is not an oxidation state: in a salt it's usually smaller, and in an alloy it also counts how the atoms share the space.", "Our own script averages the atoms' charges, and gives any maximum of the density on a bond between two like atoms of a non-metal or metalloid to those atoms.", "Electrons between the atoms, as in an electride, count as an atom's unless the density has a maximum there."], "values": {"mean_charges_e": {"Sc": 1.35, "Mo": -0.45}, "charges_of_unlike_sites_e": {"Mo1": -0.54, "Mo2": -0.41}, "mean_basin_volumes_Å3": {"Sc": 10.2, "Mo": 18.8}}, "structure": {"cell": {"a": 3.181, "b": 4.607, "c": 9.078}, "sites": [["Sc", "2a", 0, 0, 0], ["Mo", "2c", 0.5, 0.5, 0], ["Mo", "4j", 0.5, 0, 0.2644]], "relaxed_in": "r²SCAN", "starting_structure": "a calculated one from the Alexandria database"}, "ground_state": {"method": "r²SCAN", "program": "our DFT code", "energy_above_hull_meV_per_atom": 95, "magnetic_order": "none"}, "run_times": {"this_property": ["Our DFT code, r²SCAN single point with Bader charges (4 atoms, 3,456 k-points): 45 s on 4 vCPUs (Intel Xeon)."]}}